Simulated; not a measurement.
{"formula": "BaMn2Sb2", "space_group": "I4/mmm", "property": "relaxed structure and ground state", "method": {"name": "B3LYP", "program": "dft", "in_general": "The crystal is relaxed with density functional theory in a plane-wave PAW code, using B3LYP, a hybrid functional that was fitted to molecules, with a fifth of exact exchange, with spin. DFT starts from a learned potential's guess (PET-MAD or PET-OMat) where that lies near the starting structure, and from the starting structure too where the guess goes far. A few collinear magnetic orders are tried wherever a moment survives, and the relaxation keeps the starting symmetry unless such an order lowers it. All this is at 0 K, for perfectly ordered crystals, without zero-point energy, spin–orbit coupling, a Hubbard U or long-range dispersion forces. Here r²SCAN relaxes each crystal first and searches its magnetic orders. B3LYP then relaxes it again on a coarser k-mesh, and its energy is corrected to the usual mesh by the change that r²SCAN shows between the two. In HSE06, where we tested it, that leaves an error of about 2 meV per atom in an insulator, and up to 20 in a metal. Where both functionals give a crystal no moments and a gap of over 0.15 eV, and r²SCAN shows that the coarser mesh displaces its structure, that is corrected in the same way."}, "structure": {"cell": {"a": 4.515, "c": 14.853}, "sites": [["Ba", "2a", 0, 0, 0], ["Mn", "4d", 0, 0.5, 0.25], ["Sb", "4e", 0, 0, 0.363]], "relaxed_in": "B3LYP", "starting_structure": "a calculated one from the Materials Project", "before_relaxation": {"space_group": "I4/mmm", "cell": {"a": 4.53, "c": 12.944}, "sites": [["Ba", "2a", 0, 0, 0], ["Mn", "4d", 0, 0.5, 0.25], ["Sb", "4e", 0, 0, 0.3638]]}}, "values": {"volume_Å3_per_atom": 30.27, "density_g_per_cm3": 5.38, "band_gap_eV": 1.5, "least_direct_gap_eV": 1.75, "magnetic_order": "antiferromagnetic", "net_spin_moment_μB_per_formula_unit": 0.0, "largest_atomic_spin_moment_μB": 4.33}, "notes_on_the_results": {"notes": ["Relaxed BaMn₂Sb₂: space group I4/mmm, 5 atoms in the primitive cell, 30.27 Å³ per atom, 5.38 g/cm³", "Neighbours: Ba has 8 Sb at 3.79 Å. Mn has 4 Sb at 2.81 Å and 4 Mn at 3.19 Å. Sb has 4 Mn at 2.81 Å and 4 Ba at 3.79 Å.", "Elemental Sb couldn't be calculated in B3LYP, so there is no formation energy.", "Magnetism: antiferromagnetic, with no net moment. Spins are opposed in all of the Mn–Mn pairs at 3.19 Å and in none at 4.51 Å. The spins form alternating (101) layers, 2.2 Å apart. The moments within atomic spheres, whose radii are about 0.4 of each atom's shortest bond and so grow with it, are Mn ±4.33 μB. r²SCAN searched the magnetic orders from 12 collinear starts, and its best with opposed spins was then relaxed in B3LYP, as were parallel spins. In B3LYP it lies 272 meV per Mn below them, give or take 50 on these k-meshes. So that difference isn't given as the energy between orders. In r²SCAN itself, the best order with opposed spins lies 307 meV per Mn below parallel spins. The parallel state has little or no gap there.", "r²SCAN had relaxed the crystal to 28.17 Å³ per atom.", "Band gap (B3LYP): 1.50 eV, indirect, from a point near k = (0.07, 0.07, 0) to a point near k = (0, 0, 0.67). The least direct gap is 1.75 eV, at a point near k = (0, 0, 0.67). On this structure r²SCAN's gap is 0.69 eV, and its least direct gap is 0.89 eV. Here k is in the reciprocal axes of the conventional cell."]}, "run_times": {"this_calculation": ["r²SCAN single point, 22 runs (spin-polarised): from 5 s (5 atoms, 75 k-points) to 26 s (5 atoms, 800 k-points) on 4 vCPUs, summing to 4.1 min.", "r²SCAN single point (10 atoms, 144 k-points, spin-polarised, light settings): 5 s on 16 vCPUs (AMD EPYC).", "r²SCAN relaxation, 2 runs (5 atoms, spin-polarised): 26 s (147 k-points, 6 steps) and 28 s (256 k-points, 7 steps) on 4 vCPUs (Intel Xeon).", "r²SCAN relaxation (5 atoms, 288 k-points, spin-polarised, 4 steps): 9 s on 16 vCPUs (Intel Xeon).", "B3LYP single point, 2 runs (5 atoms, 75 k-points, spin-polarised): 17 s to 1.8 min each on 16 vCPUs.", "B3LYP single point, 3 runs (5 atoms, 75 k-points, spin-polarised): 51 s to 2.1 min each on 16 vCPUs, summing to 4.5 min.", "B3LYP relaxation (5 atoms, 75 k-points, spin-polarised, 5 steps): 44 s on 16 vCPUs (AMD EPYC).", "B3LYP relaxation (5 atoms, 75 k-points, spin-polarised, 5 steps): 3.5 min on 16 vCPUs (AMD EPYC).", "r²SCAN single point with band energies, 3 runs (5 atoms, 243 k-points, spin-polarised): from 14 s (bands at 17 k-points) to 26 s (bands at 88 k-points) on 4 vCPUs (Intel Xeon), summing to 58 s.", "B3LYP single point with band energies (5 atoms, 75 k-points, bands at 5 k-points, spin-polarised): 37 s on 16 vCPUs (AMD EPYC).", "Together these used 3.5 vCPU-hours."]}}